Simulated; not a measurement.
{"formula": "MgCuAs", "space_group": "P4/nmm", "property": "Bader charges", "method": {"name": "r²SCAN, with Bader's analysis of the density", "program": "our DFT code", "known_error": "In our tests on over 100 crystals, our DFT code's and VASP's mean charges of an element differed by 0.01 e in the median, and by about 0.3 e at most, in perchlorates, where our DFT code's match a calculation with all the electrons."}, "notes": ["A Bader charge is not an oxidation state: in a salt it's usually smaller, and in an alloy it also counts how the atoms share the space.", "Our own script averages the atoms' charges, and gives any maximum of the density on a bond between two like atoms of a non-metal or metalloid to those atoms.", "The remaining notes are on the crystal's structure and ground state.", "A real form can lie above another if it is made at high pressure or temperature. DFT can also misrank two forms, as r²SCAN puts rutile above anatase, and hcp Co above bcc."], "caution": "The crystal's structure or ground state is in some doubt; see the notes after the results.", "structure": {"origin_choice": 2, "cell": {"a": 3.961, "c": 6.265}, "sites": [["Mg", "2c", 0.25, 0.25, 0.321], ["Cu", "2a", 0.75, 0.25, 0], ["As", "2c", 0.25, 0.25, 0.7466]], "relaxed_in": "r²SCAN", "starting_structure": "a calculated one from the Materials Project"}, "values": {"mean_charges_e": {"Mg": 1.64, "Cu": -0.04, "As": -1.6}, "mean_basin_volumes_Å3": {"Mg": 6.1, "Cu": 13.8, "As": 29.3}}, "ground_state": {"method": "r²SCAN", "program": "our DFT code", "energy_above_hull_meV_per_atom": 22, "magnetic_order": "none"}, "notes_on_the_results": {"notes": ["The remaining notes are on the crystal's structure and ground state.", "Another structure of this formula, in space group Pnma, lies 7 meV per atom below the crystal.", "In r²SCAN, a gap as narrow as this crystal's is often half the real one, or less."]}, "run_times": {"this_property": ["Our DFT code, r²SCAN single point with Bader charges (6 atoms, 384 k-points): 7 s on 4 vCPUs (AMD EPYC)."]}}